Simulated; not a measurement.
{"formula": "Cd4Te3Se", "space_group": "P-43m", "property": "Seebeck coefficient against doping and temperature", "of": {"carriers": "holes"}, "method": {"name": "Boltzmann equation at a constant relaxation time, on HSE06's bands with spin–orbit coupling, as our own script fitted them to its levels and r²SCAN's", "program": "The DFT code and BoltzTraP2 26.3.1", "known_error": "In our tests on 16 doped crystals with gaps under 1 eV in r²SCAN, it missed 66 measured coefficients by 20 μV/K in the median, and nine in ten by under 70."}, "notes": ["BoltzTraP2 interpolated the bands from 58 k-points that symmetry leaves distinct, and misses further points near the edges by about 1 meV.", "Each mass is that of one parabolic band with as many holes and the same conductivity or Seebeck coefficient.", "While one sign of carrier conducts, the coefficient depends on how the relaxation time changes with energy, and not on its length. The second set of values has scattering in proportion to the density of states, which in doped crystals missed measurements by more, nearly always falling short, and sometimes had the wrong sign.", "The highest power factor is sought among the dopings of 10¹⁷ to 10²¹ per cm³ that give the coefficient the carriers' own sign, and leave the Fermi level within 0.5 eV of the gap.", "Doping only moves the Fermi level in the static crystal's bands, which is crude at 10²¹ per cm³. Phonon drag and polarons are left out, and whether the crystal can be so doped or so heated isn't calculated.", "The remaining notes are on the crystal's structure and ground state.", "Without spin–orbit coupling, a narrow gap in r²SCAN+rVV10 of a compound of Sb, Te, Hg or Tl can be too wide as well as too narrow.", "With spin–orbit coupling a gap in r²SCAN+rVV10 is usually too narrow, so it needn't be nearer the real one than the gap without."], "caution": "Some of these results are doubtful; see the notes after them.", "structure": {"cell": {"a": 6.414}, "sites": [["Cd", "4e", 0.2409, 0.2409, 0.2409], ["Te", "3c", 0, 0.5, 0.5], ["Se", "1a", 0, 0, 0]], "relaxed_in": "r²SCAN+rVV10", "starting_structure": "an ordered model of a disordered alloy, made by putting other elements into a structure from the Materials Project or the Crystallography Open Database and relaxing it with the learned potential PET-OMat"}, "values": {"net_doping_per_cm3": [1e+18, 1e+19, 1e+20, 1e+21], "seebeck_coefficient_microvolt_per_K": {"300 K": [472, 278, 111, 32], "600 K": [568, 371, 186, 65], "900 K": [626, 430, 240, 95]}, "seebeck_coefficient_with_scattering_by_density_of_states_microvolt_per_K": {"300 K": [418, 226, 72, 9], "600 K": [510, 313, 132, 21], "900 K": [533, 365, 176, 36]}, "conductivity_over_relaxation_time_1e18_per_ohm_m_s": {"300 K": [0.049, 0.49, 4.7, 36], "600 K": [0.046, 0.46, 4.4, 36], "900 K": [0.043, 0.43, 4.2, 35]}, "undoped_seebeck_coefficient_microvolt_per_K": {"600 K": -678, "900 K": -442}, "undoped_seebeck_coefficient_with_scattering_by_density_of_states_microvolt_per_K": {"600 K": -976, "900 K": -650}, "undoped_conductivity_over_relaxation_time_1e18_per_ohm_m_s": {"600 K": 4e-05, "900 K": 0.0032}, "undoped_carriers_of_each_sign_per_cm3": {"600 K": 140000000000000.0, "900 K": 1.2e+16}, "fermi_level_below_the_valence_band_top_eV": {"300 K": [-0.08, -0.01, 0.08, 0.35], "600 K": [-0.21, -0.09, 0.05, 0.34], "900 K": [-0.37, -0.19, 0.01, 0.32]}, "conductivity_mass_in_electron_masses": {"300 K": [0.57, 0.57, 0.6, 0.77], "600 K": [0.61, 0.61, 0.64, 0.79], "900 K": [0.66, 0.66, 0.68, 0.81]}, "seebeck_mass_in_electron_masses": {"300 K": [0.85, 0.85, 0.88, 1.1], "600 K": [0.89, 0.89, 0.92, 1.1], "900 K": [0.94, 0.95, 0.97, 1.1]}, "highest_power_factor_over_relaxation_time_1e10_W_per_m_K2_s": {"300 K": 5.8, "600 K": 17, "900 K": 32}, "doping_at_that_power_factor_per_cm3": {"300 K": 7e+19, "600 K": 2e+20, "900 K": 6e+20}, "seebeck_coefficient_at_that_power_factor_microvolt_per_K": {"300 K": 129, "600 K": 128, "900 K": 117}, "gap_of_these_bands_eV": 1.17}, "ground_state": {"method": "r²SCAN+rVV10", "program": "dft", "energy_above_hull_meV_per_atom": 11, "magnetic_order": "none"}, "notes_on_the_results": {"notes": ["The bands are r²SCAN's, corrected by a fit to HSE06's own levels at 34 k-points. Near the edges the fit misses a point that is left out of it by about 1 meV, on average.", "The bands have a gap of 1.17 eV, against a gap of 0.84 eV in r²SCAN with spin–orbit coupling.", "Within 0.3 eV of their top, the valence bands have maxima at Γ (one valley, shared by 2 bands).", "At 900 K and light doping, the undoped crystal's own electrons and holes shrink the second set's values, which then hang on the gap.", "The undoped values hang on the gap, and the coefficient above all on the assumption that electrons and holes have the same relaxation time. At 600 and 900 K they hold only for a perfect crystal, since a real one's defects can outnumber so few carriers. At 600 K the coefficient can be tens of μV/K off, since the sums count no state over 18 kT from the Fermi level. At 300 K the gap is too wide for the sums to give them."]}, "run_times": {"this_property": ["r²SCAN single point, 2 runs (8 atoms): 7 s (32 k-points) and 11 s (128 k-points) on 4 vCPUs (AMD EPYC).", "r²SCAN single point with band energies, 2 runs (8 atoms, 32 k-points): 4 s (bands at 2 k-points) and 7 s (bands at 19 k-points) on 4 vCPUs (AMD EPYC).", "r²SCAN+SOC single point with band energies, 3 runs (8 atoms, 32 k-points): from 26 s (bands at 10 k-points) to 43 s (bands at 14 k-points) on 4 vCPUs (AMD EPYC), summing to 97 s.", "r²SCAN+SOC single point with band energies, 2 runs (8 atoms, 32 k-points): 12 s (bands at 16 k-points) and 25 s (bands at 46 k-points) on 16 vCPUs (AMD EPYC).", "Gaussian-process model of a hybrid's correction to the bands, 3 runs: 1 s each on 4 vCPUs (AMD EPYC), summing to 3 s.", "HSE06+SOC single point with band energies, 3 runs (8 atoms, 3×3×3 k-mesh, light settings): from 68 s (bands at 9 k-points) to 1.9 min (bands at 12 k-points) on 32 vCPUs (AMD EPYC), summing to 4.8 min.", "BoltzTraP2, band interpolation and Boltzmann transport (8 atoms, 10 bands, 58 irreducible k-points): 4 s on 4 vCPUs (AMD EPYC).", "BoltzTraP2, band interpolation and search for valleys (8 atoms, 10 bands, 58 irreducible k-points): 4 s on 4 vCPUs (AMD EPYC).", "Together these used 2.9 vCPU-hours."]}}